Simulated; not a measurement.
{"formula": "C16H12N6Pd", "space_group": "P2_1/c", "property": "relaxed structure and formation energy", "method": {"name": "r²SCAN+rVV10", "program": "dft", "known_error": "On molecular and organic crystals with hydrogen in our tests, none with a Hubbard U, it put 14 formation energies 0.1 eV per atom below their measured enthalpies, and made volumes 5% too small, on average. Its competing phases and elements may have used any of our builds. Put on one zero, their energies agreed within 0.13 meV per atom in nine of ten, but about one magnetic run in fifty ended in another state."}, "notes": ["The hull is built from a list of measured and predicted phases of these elements, in the same method. Most of those were relaxed by a learned potential and then loosely by DFT, which in a few left the potential's cell as it was.", "In our tests the cohesive energies of 22 transition metals missed by 0.4 eV per atom on average, and a compound carries its elements' errors in proportion.", "The formation energy leaves out zero-point energy, which matters with so much hydrogen.", "The cohesive energy is relative to free atoms, and not to free molecules.", "An organic compound can lie far above the hull and still keep, since its bonds change only over high barriers.", "The groups are judged by their atoms' distances, and leave out bonds to metals.", "A label such as C1 counts that element's sites, in the structure's order.", "Our list of phases has no other structure of this formula, so none was compared.", "In a crystal of molecules, the gap in r²SCAN+rVV10 was typically 35 to 45% narrower than by G₀W₀ in our tests."], "values": {"formation_energy_eV_per_atom": 0.057, "energy_above_hull_meV_per_atom": 231, "cohesive_energy_eV_per_atom": 5.22, "band_gap_eV": 2.42, "gap_is_direct": true, "least_direct_gap_eV": 2.42, "density_g_per_cm3": 1.9, "volume_Å3_per_atom": 9.88, "magnetic_order": "none", "covalent_groups_of_non_metals_per_formula_unit": {"C8H6N3": 2}, "dimensions_of_bonding": 0, "is_polar": false, "nearest_neighbours_Å": {"C–H": 1.08, "N–N": 1.33, "C–N": 1.34, "Pd–N": 2.01}, "neighbours": {"Pd": "4 N (2 at 2.01 and 2 at 2.04 Å) [PdN₄ square, angles 80 to 100°]", "C1 and C3": "1 N at 1.36 Å and 2 C at 1.39 to 1.43 Å", "C2, C4, C7 and C8": "1 H at 1.08 to 1.09 Å and 2 C at 1.38 to 1.39 Å (C–C–C 103 to 120°)", "C5 and C6": "1 H at 1.08 Å, 1 N at 1.34 to 1.35 Å and 1 C at 1.38 to 1.39 Å (N–C–C 111 to 122°)", "N1": "1 N at 1.33 Å, 1 C at 1.36 Å (N–N–C 111°) and 1 Pd at 2.01 Å", "N2": "2 C at 1.34 and 1.36 Å (120° apart) and 1 Pd at 2.04 Å", "N3": "1 N at 1.33 Å and 1 C at 1.35 Å (N–N–C 106°)", "H1, H2, H3, H4, H5 and H6": "1 C at 1.08 to 1.09 Å"}, "lowest_mixture_of_other_formulas": [{"formula": "C", "share_of_atoms": 0.414}, {"formula": "NH3", "space_group": "P2_13", "share_of_atoms": 0.343, "formation_energy_eV_per_atom": -0.365, "structure_is_from": "the Materials Project"}, {"formula": "C3H6N6", "space_group": "P2_1/c", "share_of_atoms": 0.214, "formation_energy_eV_per_atom": -0.23}, {"formula": "Pd", "share_of_atoms": 0.029}], "energy_above_that_mixture_meV_per_atom": 231}, "structure": {"cell": {"a": 11.425, "b": 5.129, "c": 14.312, "beta": 124.49}, "sites": [["Pd", "2a", 0, 0, 0], ["C", "4e", 0.0234, 0.0635, 0.3875], ["C", "4e", 0.1113, 0.611, 0.8801], ["C", "4e", 0.1271, 0.6012, 0.1727], ["C", "4e", 0.2297, 0.0478, 0.7647], ["C", "4e", 0.2475, 0.5246, 0.9638], ["C", "4e", 0.3017, 0.6287, 0.6884], ["C", "4e", 0.3711, 0.5214, 0.32], ["C", "4e", 0.4081, 0.7355, 0.2821], ["N", "4e", 0.1064, 0.2375, 0.4712], ["N", "4e", 0.1648, 0.6926, 0.6356], ["N", "4e", 0.2431, 0.1863, 0.5183], ["H", "4e", 0.08, 0.7765, 0.8246], ["H", "4e", 0.1969, 0.2118, 0.7925], ["H", "4e", 0.3227, 0.0361, 0.1524], ["H", "4e", 0.3487, 0.6037, 0.988], ["H", "4e", 0.4525, 0.0902, 0.8926], ["H", "4e", 0.4822, 0.2034, 0.6754]], "relaxed_in": "r²SCAN+rVV10", "before_relaxation": {"source": "a measured one from the Crystallography Open Database", "space_group": "P2_1/c", "cell": {"a": 11.752, "b": 5.137, "c": 14.704, "beta": 126.04}, "sites": [["Pd", "2a", 0, 0, 0], ["C", "4e", 0.0221, 0.0721, 0.3874], ["C", "4e", 0.1084, 0.5997, 0.8809], ["C", "4e", 0.128, 0.6082, 0.1745], ["C", "4e", 0.2297, 0.0383, 0.7667], ["C", "4e", 0.243, 0.5171, 0.9658], ["C", "4e", 0.3013, 0.6302, 0.6901], ["C", "4e", 0.3702, 0.5275, 0.3216], ["C", "4e", 0.4057, 0.7327, 0.2833], ["N", "4e", 0.1041, 0.2409, 0.4726], ["N", "4e", 0.1645, 0.6895, 0.6368], ["N", "4e", 0.2415, 0.1892, 0.5219], ["H", "4e", 0.0813, 0.7406, 0.8301], ["H", "4e", 0.2037, 0.1813, 0.7918], ["H", "4e", 0.3265, 0.0096, 0.1629], ["H", "4e", 0.3265, 0.5962, 0.9826], ["H", "4e", 0.4414, 0.069, 0.8854], ["H", "4e", 0.4984, 0.2199, 0.6793]]}}, "measured": ["Measured at 173 K: a = 11.752 Å, b = 5.137 Å, c = 14.704 Å and β = 126.04° (Ward et al., Acta Crystallographica C, 1998; COD 2007251). The relaxed volume is 3.7% smaller. In the measured cell, the relaxed fractional coordinates put every atom but H within 0.09 Å of its measured place, and every H within 0.23 Å. A measured place of H is often rough, above all where it was found with X-rays, which hardly see H and put it too near the atom that it is bonded to."], "notes_on_the_results": {"notes": ["DFT reaches this structure both by itself and after a learned potential has taken the relaxation's first steps. No distortion of lower symmetry was looked for, except any that an order of spins or orbitals brings, so the crystal may be unstable against one.", "The strongest bonds, judged by their lengths, form separate PdC₁₆N₆H₁₂ groups, and the shortest contact between those is H–H at 2.13 Å. Between atoms other than H it is C–N at 3.26 Å.", "The formation energy is relative to fcc Pd (ferromagnetic in r²SCAN+rVV10, unlike the real metal; the moments lower that metal by about 10 meV per Pd atom), graphite, N₂ molecules and H₂ molecules.", "No moments survive from a start with parallel spins.", "The band gap is direct, at Γ."]}, "run_times": {"relaxation_and_ground_state": ["The learned potential PET-MAD, first guess at the structure, which DFT may not use (70 atoms): 55 s on 4 vCPUs (AMD EPYC).", "r²SCAN+rVV10 single point, 2 runs (70 atoms, spin-polarised): 14 s (16 k-points) and 18 s (12 k-points) on 16 vCPUs.", "r²SCAN+rVV10 relaxation, 5 runs (70 atoms): from 10 s (12 k-points, 4 steps) to 42 s (12 k-points, 11 steps) on 16 vCPUs, summing to 2.1 min.", "r²SCAN+rVV10 single point with band energies, 2 runs (70 atoms, 16 k-points): 9 s (bands at 22 k-points) and 29 s (bands at 46 k-points) on 16 vCPUs.", "Together these used 56 vCPU-minutes."]}}